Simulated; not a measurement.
{"formula": "PdPt8Al2", "space_group": "C2/m", "property": "optical response and colour of a metal", "method": {"name": "r²SCAN", "program": "dft", "known_error": "In our tests on 21 metals, its reflectance near 633 nm missed the measured one by 4 percentage points in the median, but by 19 to 28 in copper, TiN and AuAl₂, and in an earlier test by 38 in VN."}, "notes": ["The spectrum is that of independent particles, without local fields or spin–orbit coupling. The free electrons' damping isn't calculated, but taken as 0.1 eV. The transitions between bands are smeared by 0.1 eV, and their lifetimes, which would smooth peaks and dips, are left out.", "A reflectance is a flat surface's at normal incidence, and the colour is that of its mirror reflection in daylight. They and ε are means over polarisations. The film is free-standing and has that mean ε, and the sunlight is AM1.5G. The sphere is far smaller than the wavelength, and a value for a range is a mean over photon energy.", "The lowest plasmon is taken as the first energy at which ε₁ rises through zero with an ε₂ under 2, or under 5 if that zero is sharp."], "structure": {"cell": {"a": 14.003, "b": 3.918, "c": 6.266, "beta": 107.26}, "sites": [["Pd", "2a", 0, 0, 0], ["Pt", "4i", 0.1002, 0, 0.4659], ["Pt", "4i", 0.1799, 0, 0.9246], ["Pt", "4i", 0.3501, 0, 0.7823], ["Pt", "4i", 0.4524, 0, 0.2734], ["Al", "4i", 0.2768, 0, 0.3463]], "relaxed_in": "r²SCAN", "starting_structure": "a calculated one from the Alexandria database"}, "values": {"unscreened_plasma_energy_of_free_electrons_eV": 3.7, "least_unscreened_plasma_energy_over_polarisations_eV": 3.27, "polarisation_of_plasmon_and_onset": "in the direction in which the crystal conducts best", "lowest_plasmon_eV": null, "interband_onset_eV": null, "reflectance_percent": {"450 nm": 61, "550 nm": 66, "633 nm": 69, "650 nm": 69}, "permittivity_at_633_nm": {"ε1": -13, "ε2": 23}, "interband_ε2": {"0.5 eV": 128, "0.75 eV": 93, "1 eV": 67, "1.25 eV": 51, "1.5 eV": 34, "2 eV": 22, "3 eV": 12, "5 eV": 5.4}, "plasmonic_quality_−ε1/ε2_at_633_nm": 0.59, "colour_CIELAB": {"L*": 85, "a*": 0, "b*": 5, "C*": 5}, "sunlight_absorbed_by_an_opaque_piece_percent": 30, "daylight_through_a_10_nm_film_percent": 21, "width_of_hyperbolic_range_eV": 0.0, "absorption_of_a_small_sphere_in_water_um2_per_um3": {"400 to 700 nm": 15, "700 to 1350 nm": 3.0}, "mean_interband_ε2_from_800_to_2500_nm": 71}, "ground_state": {"method": "r²SCAN", "program": "dft", "energy_above_hull_meV_per_atom": 40, "magnetic_order": "none"}, "notes_on_the_results": {"notes": ["The free electrons' plasma energy is 3.70 eV (3.9 at 9° from c, 3.9 along b and 3.3 nearly perpendicular to the bc plane). The plasmon is given for light polarised in the direction in which the crystal conducts best. That polarisation's ε₁ first rises through zero at 5.43 eV, but with an ε₂ of 4.7 that is too damped to count as a plasmon. With such a loss a zero counts only if its width is under a fifth of its energy, and this one's width is 3.29 eV. That polarisation has no plasmon up to 24 eV.", "For light polarised in the direction in which the crystal conducts best, the ε₂ of the transitions between bands is already over 1 at 0.3 eV, the lowest energy that is looked at, so no onset is given.", "At 633 nm, depending on the polarisation, the reflectance runs from 64 to 74%, a contrast of 10 points.", "The absorption of a small sphere of it in water has no strong, clear peak between 0.5 and 5 eV, but rises to 80 μm² per μm³ by 5 eV. The sphere's plasmon needs ε₁ near −3.5 and a small ε₂.", "From 5.36 eV to 5.54 eV, ε₁ is negative for one polarisation and positive for another. But to count as hyperbolic it has to be larger in size than ε₂ in both, and no such range is 0.05 eV wide. Within that stretch it comes nearest at 5.44 eV, where ε is −0.30 + 5.2i nearly perpendicular to the bc plane and 0.25 + 4.6i along b."]}, "run_times": {"this_property": ["r²SCAN single point with independent-particle optics (11 atoms, 432 k-points, 181 bands, k·p interpolation between the k-points): 72 s on 16 vCPUs (AMD EPYC)."]}}